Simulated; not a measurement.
{"material": "amorphous SiO₂/largely crystalline HfO₂ with an oxide layer of 75% Y and 25% Mo", "family": "dipole layers between amorphous silica and largely crystalline hafnia", "design": {"dopant": "Y", "codopant": "Mo", "share": 25}, "added_cations_1e14_per_cm2": {"Mo": 1.81, "Y": 5.44}, "method": "Learned potentials made this structure. NEP89 quenched the two films, and PET-MAD relaxed them, and then, with every mass set to 25 u, melted the middle of the stack at 5000 K, held it at 3200 K for 4.5 ps, cooled it to 1400 K in 9 ps and then to 100 K, and relaxed it. r²SCAN at 500 eV (PAW, Γ point, dipole correction) then relaxed it for up to 12 steps, towards 0.12 eV/Å. Atoms tagged 0 stayed where the potentials put them, and those tagged 2 moved as one body. The undoped stacks' and crystalline oxides' values were calculated beforehand in the DFT code, with the same PAW files. A threshold shift is the vacuum step of a blank, which is the same stack with a layer of HfO₂, less this stack's.", "check_against_measurements": "This method missed its check: for six elements, differences between mean shifts were 0.32 V off, where 0.25 was allowed and predicting no change gives 0.44. That supports a large change's direction, and not its size. The other quantities are unchecked. No measured shift was compared for Mo. Measured with Y alone, in other stacks: −0.14 V for 0.1 nm of its oxide, and −0.22 V for 0.7 nm (Zheng et al., IEEE Transactions on Electron Devices, 2022).", "limits": "There is no silicon channel, gate metal or fixed charge, and the layer was put at the interface by hand. The potentials have no explicit long-range electrostatics. PET-MAD's energies favour large dipoles more than r²SCAN's do, so it probably exaggerates differences between layers. The slab's free faces can set its gap. The melt's height is fixed by an assumed volume for each oxide, which the added thickness mostly repeats.", "note": "This is one small glass. Its step scatters from glass to glass by 0.6 to 1.2 V, depending on the layer, so only the mean of many is a prediction. A state's shares are as the DFT code divides it among the atoms, and another division would give other shares.", "zero_of_the_shifts": "The blank only adds HfO₂ to HfO₂, which should shift nothing, yet its vacuum step lies 0.26 ± 0.05 V from that of the stack with no layer, for an unknown cause. So the zero of these shifts is unsure by about that much, and those from the blank were mostly more negative than the measured ones.", "threshold_shift_of_all_cells_V": {"mean": -0.419, "standard_error": 0.08, "cells": 128, "mean_from_the_stack_with_no_layer": -0.154}, "r2SCAN": {"vacuum_step_hafnia_less_silica_eV": -1.326, "slab_gap_eV": 1.9, "highest_filled_state_shares": {"Si": 0.03, "O": 0.94, "Hf": 0.0, "Y": 0.03, "Mo": 0.0}, "lowest_empty_state_shares": {"Si": 0.01, "O": 0.37, "Hf": 0.02, "Y": 0.01, "Mo": 0.59}, "threshold_shift_V": -0.046, "largest_force_left_eV_per_angstrom": 0.101, "dopants": {"Mo": {"effective_coordination_number": 4.2, "oxygen_bond_angstrom": 1.801, "share_of_its_oxygens_on_Si": 0.22, "share_of_its_oxygens_on_Hf": 0.33}, "Y": {"effective_coordination_number": 5.0, "oxygen_bond_angstrom": 2.237, "share_of_its_oxygens_on_Si": 0.6, "share_of_its_oxygens_on_Hf": 0.47}}, "Si_O_Si_bridges": 39, "oxygens_on_one_Si": 18, "O_O_bonds": 0}, "structure_from_the_learned_potentials": {"cell_angstrom": [10.5, 10.5, 30.0], "elements": "Si Si Si O Si O Si O O O O Si Si Si Si O O Si O Si Si O O Si O Si O O Si O O Si O Si O Si Si O Si Si Si O O O O O O O O Si O O O O Si O O O O O O O O O O O O O O O O O O Hf Hf O O O O O O O O O Hf O O O O O O O O Hf O O O Hf O Hf O O Hf O Hf Hf Hf O O O Hf O O Hf Hf O O Hf O O Hf Hf O O O Hf Hf O O Hf Hf O Hf O O O O Hf Hf O O Hf O O O O O O O Y Mo O Y O O O Y Y Mo O O O O Y Y O O", "tags": "10111100011101110101110110100110100001000111000001010100100100000101011121111211211122212221211122121122112222222211222211212111121121211212122111111111111111111111111", "positions_angstrom": [[5.022, 7.532, 13.509], [4.583, 10.281, 6.417], [3.442, 5.652, 11.367], [7.642, 8.856, 10.685], [4.076, 10.012, 14.954], [8.118, 4.141, 10.406], [7.96, 3.932, 8.803], [3.571, 0.845, 5.659], [2.392, 4.998, 7.921], [9.741, 6.202, 16.842], [5.808, 7.135, 9.864], [0.792, 5.779, 16.829], [2.43, 1.911, 6.176], [0.248, 9.417, 12.0], [4.156, 3.204, 10.536], [0.056, 8.798, 10.483], [4.439, 0.126, 8.02], [9.856, 3.996, 13.701], [9.932, 1.533, 7.676], [8.285, 5.391, 11.428], [8.089, 10.353, 11.216], [3.966, 8.483, 14.273], [4.771, 2.489, 9.198], [6.616, 7.687, 11.131], [4.654, 4.732, 10.798], [3.667, 1.329, 8.822], [3.039, 6.579, 10.099], [2.744, 3.464, 5.748], [8.448, 7.494, 6.974], [3.053, 9.705, 16.198], [7.62, 8.436, 16.26], [3.612, 7.319, 6.704], [8.762, 4.734, 12.79], [7.721, 10.218, 6.236], [0.664, 5.128, 6.055], [2.115, 6.365, 8.753], [6.062, 6.389, 8.443], [4.447, 2.423, 11.941], [2.249, 4.91, 6.296], [8.604, 1.15, 8.529], [9.87, 1.815, 6.072], [3.334, 0.57, 10.24], [4.039, 6.514, 12.703], [9.142, 6.559, 10.719], [9.361, 3.34, 5.734], [0.924, 1.578, 5.607], [7.606, 2.42, 8.344], [9.434, 7.773, 8.252], [8.337, 8.736, 5.934], [10.042, 7.446, 9.71], [4.711, 6.505, 7.582], [9.14, 3.036, 14.848], [7.852, 10.403, 7.848], [5.52, 10.358, 15.597], [9.651, 4.77, 6.478], [9.295, 4.494, 8.05], [0.659, 6.364, 9.361], [6.132, 10.405, 5.89], [3.072, 6.178, 5.648], [2.553, 3.144, 10.389], [4.128, 8.732, 6.118], [7.008, 7.414, 7.668], [8.808, 6.131, 6.144], [6.715, 4.896, 8.432], [2.352, 7.602, 7.714], [6.88, 0.646, 11.819], [8.712, 0.802, 5.492], [0.995, 0.306, 12.35], [2.51, 1.845, 7.803], [8.869, 0.706, 10.062], [0.262, 5.13, 14.327], [7.028, 6.323, 11.908], [8.589, 1.636, 24.434], [2.711, 9.425, 20.589], [6.314, 10.185, 20.393], [0.046, 2.754, 12.89], [2.792, 7.636, 19.588], [8.559, 3.387, 22.48], [9.734, 3.435, 18.849], [0.808, 0.966, 15.234], [0.905, 8.622, 24.508], [2.656, 10.448, 18.902], [7.294, 8.488, 20.523], [4.674, 9.025, 20.853], [4.714, 5.124, 22.964], [8.593, 8.628, 24.444], [8.556, 10.375, 22.488], [5.672, 8.44, 12.278], [5.834, 3.378, 22.668], [3.344, 1.629, 24.446], [8.562, 6.886, 22.478], [4.741, 1.448, 20.801], [0.589, 6.88, 22.679], [0.664, 3.497, 20.291], [0.666, 8.232, 12.973], [7.467, 7.014, 18.226], [3.345, 8.619, 24.434], [7.303, 6.877, 24.06], [0.178, 1.126, 18.094], [9.969, 5.132, 22.965], [1.462, 6.019, 18.303], [9.967, 5.324, 20.853], [7.298, 3.382, 24.06], [3.31, 6.858, 22.486], [8.098, 6.656, 20.348], [4.047, 1.57, 18.925], [9.969, 8.627, 22.977], [3.304, 10.381, 22.489], [3.305, 3.368, 22.48], [3.343, 5.115, 24.44], [9.97, 1.63, 22.972], [0.902, 1.63, 24.502], [0.9, 5.13, 24.498], [7.301, 10.379, 24.068], [9.82, 1.095, 14.013], [8.43, 10.022, 18.286], [0.582, 3.38, 22.682], [2.054, 10.376, 24.078], [6.154, 8.625, 24.492], [0.583, 10.377, 22.694], [6.3, 3.417, 20.477], [7.172, 0.186, 16.696], [6.148, 5.128, 24.49], [10.254, 1.761, 20.817], [8.59, 5.136, 24.431], [9.046, 1.479, 19.128], [1.381, 0.215, 16.97], [0.936, 8.668, 21.048], [2.415, 2.942, 19.327], [2.053, 6.872, 24.071], [0.991, 6.773, 20.353], [1.956, 5.07, 20.752], [4.713, 1.629, 22.97], [9.722, 7.444, 19.439], [6.151, 1.635, 24.493], [7.348, 1.54, 20.348], [7.813, 2.001, 17.465], [4.721, 8.623, 22.967], [9.209, 8.22, 17.669], [5.828, 10.379, 22.684], [5.144, 3.255, 18.828], [2.053, 3.376, 24.069], [5.835, 6.874, 22.669], [4.955, 4.914, 20.893], [4.913, 7.028, 17.258], [5.989, 6.98, 14.678], [8.451, 0.373, 15.223], [0.616, 8.843, 17.258], [3.621, 4.488, 16.824], [3.558, 4.899, 19.319], [2.52, 3.348, 16.165], [7.446, 4.847, 19.899], [1.705, 6.544, 13.651], [2.179, 5.046, 12.152], [3.008, 1.77, 16.91], [1.866, 6.56, 15.89], [2.151, 2.227, 12.259], [8.793, 3.884, 16.886], [6.543, 6.882, 16.571], [3.688, 0.491, 13.75], [9.204, 10.059, 12.428], [0.856, 4.095, 16.646], [7.025, 5.207, 16.384], [2.809, 7.883, 17.41], [4.788, 0.306, 11.841], [5.616, 0.207, 18.522], [2.702, 3.307, 14.465]]}, "structure_after_r2SCAN": {"cell_angstrom": [10.5, 10.5, 30.0], "elements": "Si Si Si O Si O Si O O O O Si Si Si Si O O Si O Si Si O O Si O Si O O Si O O Si O Si O Si Si O Si Si Si O O O O O O O O Si O O O O Si O O O O O O O O O O O O O O O O O O Hf Hf O O O O O O O O O Hf O O O O O O O O Hf O O O Hf O Hf O O Hf O Hf Hf Hf O O O Hf O O Hf Hf O O Hf O O Hf Hf O O O Hf Hf O O Hf Hf O Hf O O O O Hf Hf O O Hf O O O O O O O Y Mo O Y O O O Y Y Mo O O O O Y Y O O", "tags": "10111100011101110101110110100110100001000111000001010100100100000101011121111211211122212221211122121122112222222211222211212111121121211212122111111111111111111111111", "positions_angstrom": [[4.971, 7.447, 13.425], [4.583, 10.281, 6.417], [3.415, 5.604, 11.31], [7.563, 8.884, 10.626], [3.941, 9.828, 14.87], [8.11, 4.145, 10.406], [7.96, 3.932, 8.803], [3.571, 0.845, 5.659], [2.392, 4.998, 7.921], [9.599, 5.984, 16.685], [5.751, 7.151, 9.836], [0.651, 5.534, 16.646], [2.43, 1.911, 6.176], [0.149, 9.376, 12.029], [4.132, 3.202, 10.512], [0.037, 8.792, 10.491], [4.439, 0.126, 8.02], [9.74, 3.954, 13.636], [9.932, 1.533, 7.676], [8.235, 5.412, 11.411], [8.03, 10.361, 11.186], [3.849, 8.298, 14.204], [4.771, 2.489, 9.198], [6.554, 7.716, 11.091], [4.649, 4.712, 10.752], [3.667, 1.329, 8.822], [3.043, 6.583, 10.08], [2.744, 3.464, 5.748], [8.448, 7.494, 6.974], [2.89, 9.505, 16.07], [7.518, 8.241, 16.144], [3.612, 7.319, 6.704], [8.642, 4.763, 12.799], [7.721, 10.218, 6.236], [0.664, 5.128, 6.055], [2.115, 6.365, 8.753], [6.062, 6.389, 8.443], [4.332, 2.424, 11.931], [2.249, 4.91, 6.296], [8.604, 1.15, 8.529], [9.87, 1.815, 6.072], [3.273, 0.588, 10.234], [4.018, 6.423, 12.627], [9.118, 6.566, 10.709], [9.361, 3.34, 5.734], [0.924, 1.578, 5.607], [7.606, 2.42, 8.344], [9.434, 7.773, 8.252], [8.337, 8.736, 5.934], [10.037, 7.44, 9.706], [4.711, 6.505, 7.582], [9.012, 2.974, 14.757], [7.852, 10.403, 7.848], [5.406, 10.15, 15.474], [9.651, 4.77, 6.478], [9.295, 4.494, 8.05], [0.663, 6.363, 9.375], [6.132, 10.405, 5.89], [3.072, 6.178, 5.648], [2.537, 3.174, 10.275], [4.128, 8.732, 6.118], [7.008, 7.414, 7.668], [8.808, 6.131, 6.144], [6.715, 4.896, 8.432], [2.352, 7.602, 7.714], [6.829, 0.677, 11.777], [8.712, 0.802, 5.492], [0.86, 0.279, 12.438], [2.51, 1.845, 7.803], [8.863, 0.711, 10.064], [0.226, 5.038, 14.23], [6.982, 6.358, 11.858], [8.372, 1.348, 24.264], [2.533, 9.143, 20.419], [6.148, 9.896, 20.254], [-0.094, 2.729, 12.781], [2.626, 7.351, 19.458], [8.341, 3.099, 22.31], [9.604, 3.138, 18.694], [0.738, 1.152, 15.298], [0.687, 8.334, 24.338], [2.534, 10.113, 18.697], [7.112, 8.187, 20.359], [4.491, 8.748, 20.689], [4.496, 4.836, 22.794], [8.375, 8.341, 24.274], [8.339, 10.088, 22.318], [5.591, 8.435, 12.241], [5.616, 3.09, 22.498], [3.126, 1.341, 24.276], [8.344, 6.598, 22.309], [4.554, 1.17, 20.638], [0.371, 6.593, 22.509], [0.508, 3.189, 20.155], [0.578, 8.193, 12.995], [7.317, 6.768, 18.079], [3.127, 8.332, 24.264], [7.085, 6.59, 23.89], [0.074, 0.743, 18.157], [9.752, 4.845, 22.796], [1.293, 5.769, 18.143], [9.771, 5.04, 20.682], [7.08, 3.094, 23.89], [3.092, 6.57, 22.316], [7.926, 6.362, 20.166], [3.917, 1.281, 18.746], [9.752, 8.34, 22.807], [3.086, 10.093, 22.32], [3.087, 3.081, 22.31], [3.125, 4.828, 24.27], [9.752, 1.342, 22.802], [0.685, 1.342, 24.333], [0.682, 4.842, 24.328], [7.083, 10.092, 23.898], [9.781, 1.078, 13.986], [8.286, 9.776, 18.163], [0.364, 3.092, 22.512], [1.836, 10.088, 23.908], [5.936, 8.338, 24.322], [0.365, 10.089, 22.524], [6.11, 3.136, 20.316], [7.079, -0.065, 16.55], [5.931, 4.841, 24.32], [10.046, 1.488, 20.694], [8.372, 4.849, 24.261], [8.864, 1.206, 18.999], [1.247, 0.02, 16.894], [0.77, 8.388, 20.886], [2.248, 2.614, 19.208], [1.835, 6.584, 23.901], [0.814, 6.49, 20.195], [1.776, 4.782, 20.578], [4.495, 1.342, 22.8], [9.553, 7.188, 19.298], [5.933, 1.347, 24.323], [7.168, 1.265, 20.216], [7.662, 1.76, 17.339], [4.503, 8.336, 22.798], [9.094, 7.982, 17.52], [5.611, 10.091, 22.514], [4.987, 2.969, 18.646], [1.836, 3.088, 23.899], [5.617, 6.586, 22.5], [4.766, 4.628, 20.715], [4.756, 6.845, 17.066], [5.959, 6.869, 14.543], [8.443, 0.224, 15.151], [0.454, 8.637, 17.06], [3.338, 4.18, 16.681], [3.36, 4.591, 19.128], [2.285, 3.017, 15.97], [7.264, 4.546, 19.673], [1.664, 6.489, 13.586], [2.14, 4.99, 12.076], [2.914, 1.507, 16.787], [1.756, 6.369, 15.787], [2.012, 2.232, 12.094], [8.568, 3.696, 16.838], [6.399, 6.675, 16.435], [3.574, 0.322, 13.676], [9.1, 9.998, 12.404], [0.668, 3.856, 16.481], [6.803, 4.986, 16.238], [2.653, 7.678, 17.303], [4.738, 0.318, 11.836], [5.478, -0.075, 18.377], [2.573, 3.082, 14.285]]}, "run_times": ["melt and quench of 2 cells with the learned potential PET-MAD, 64 runs (167 atoms): 3,238 to 5,527 s each on 4 vCPUs (AMD EPYC, Intel Xeon).", "r²SCAN relaxation, 128 runs (167 atoms): 131 to 953 s each on 16 vCPUs (AMD EPYC, Intel Xeon).", "HSE06 single point, 4 runs (167 atoms): 482 to 805 s each on 16 vCPUs (AMD EPYC, Intel Xeon)."]}